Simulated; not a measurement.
{"formula": "HfNi15Sn4", "space_group": "P4/mmm", "property": "orbital make-up of the electronic states", "method": {"name": "r²SCAN, with Löwdin's projections of the states", "program": "our DFT code", "known_error": "In our tests on 61 crystals, our DFT code and VASP agreed within 0.05 eV on a centre and 1 point on a share nine times in ten, but another choice of orbitals often changes a share by 10 to 60% of itself, and typically moves a centre by 0.1 eV, or by 0.3 for an early metal's d and 0.7 for a metal's p."}, "notes": ["Our DFT code projects the states on free atoms' orbitals, made orthogonal by Löwdin's method, and our own script averages over energy, so counts and shares are approximate.", "A shell's centre is the mean energy of the middle 80% of its filled states, over all its element's atoms, and its marks are the means around their 10% and 90% points. Its count includes its share of the bonds, so a formally empty shell has one too.", "Energies are from the Fermi level, and states are counted down to −12 eV, or −17 for Hf 5d, Sn 5s and Sn 5p. A shell may have gaps between its marks, so its centre is a mean and needn't be a level. Weight in a distant band can pull a mark far out, and the centre too.", "Densities of states are of both spins, and are converged to about 5%, except beside narrow peaks and in dips. Those at the Fermi level are averaged over about 0.1 eV, so beside a steep edge they take in its tail.", "The rest of the states lies in shells that aren't named, such as most elements' outer s, or in no orbital, as between the atoms. Most metals' empty p shells aren't projected on, so their neighbours' counts and shares take in part of that weight.", "These states are calculated without spin–orbit coupling, which would split Hf 5d and Sn 5p."], "structure": {"cell": {"a": 3.694, "c": 18.395}, "sites": [["Hf", "1a", 0, 0, 0], ["Ni", "1c", 0.5, 0.5, 0], ["Ni", "2e", 0, 0.5, 0.5], ["Ni", "2h", 0.5, 0.5, 0.2006], ["Ni", "2h", 0.5, 0.5, 0.3997], ["Ni", "4i", 0, 0.5, 0.0998], ["Ni", "4i", 0, 0.5, 0.2998], ["Sn", "2g", 0, 0, 0.2], ["Sn", "2g", 0, 0, 0.4001]], "relaxed_in": "r²SCAN", "starting_structure": "a calculated one from the Alexandria database"}, "values": {"filled_shells": {"Hf 5d": {"electrons_per_atom": 3.3, "centre_eV": -3.07, "lower_mark_eV": -4.9, "upper_mark_eV": -1.2}, "Ni 3d": {"electrons_per_atom": 8.9, "centre_eV": -1.76, "lower_mark_eV": -3.4, "upper_mark_eV": -0.6}, "Sn 5s": {"electrons_per_atom": 1.5, "centre_eV": -8.52, "lower_mark_eV": -10.6, "upper_mark_eV": -2.9}, "Sn 5p": {"electrons_per_atom": 2.9, "centre_eV": -4.53, "lower_mark_eV": -7.1, "upper_mark_eV": -2.0}}, "states_at_the_fermi_level_per_eV_per_atom": 0.44, "mean_states_per_eV_per_atom_in_ranges_from_the_fermi_level": {"−1.5 to 0 eV": 2.21, "−0.3 to 0 eV": 1.18, "0 to 0.3 eV": 0.21, "0 to 1.5 eV": 0.41}, "shares_at_the_fermi_level_percent": {"Ni 3d": 88, "Sn 5p": 5, "Sn 5s": 1, "Hf 5d": 1, "the rest": 5}, "states_at_the_fermi_level_per_eV_per_atom_of_its_element": {"Hf 5d": 0.095, "Ni 3d": 0.52, "Sn 5s": 0.025, "Sn 5p": 0.11}}, "ground_state": {"method": "r²SCAN", "program": "our DFT code", "energy_above_hull_meV_per_atom": 6, "magnetic_order": "none"}, "notes_on_the_results": {"notes": ["Within 1.5 eV of the Fermi level the density of states, per eV and atom and averaged over about 0.1 eV, is highest (4.03) at −1.15 eV. It stays above half of that from −1.48 to −0.63 eV. Within 1.5 eV of the Fermi level it is lowest (0.18) at +0.20 eV."]}, "run_times": {"this_property": ["Our DFT code, r²SCAN single point with density of states (20 atoms, 300 k-points, 1,296-point k-mesh for the density of states): 77 s on 16 vCPUs (Intel Xeon)."]}}